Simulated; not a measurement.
{"formula": "LaNiPdSi2", "space_group": "I-4m2", "property": "relaxed structure and formation energy", "method": {"name": "r²SCAN", "program": "dft", "known_error": "On alloys and other crystals with few anions or none in our tests, it missed measured formation enthalpies by 0.05 eV per atom and volumes by 1.5% on average. Its competing phases and elements may have used any of our builds. Put on one zero, their energies agreed within 0.13 meV per atom in nine of ten, but about one magnetic run in fifty ended in another state."}, "notes": ["A learned potential took the relaxation's first steps, and DFT finished it. No distortion of lower symmetry was looked for, except any that an order of spins or orbitals brings, so the crystal may be unstable against one.", "The hull is built from a list of measured and predicted phases of these elements, in the same method. Most of those were relaxed by a learned potential and then loosely by DFT, which in a few left the potential's cell as it was.", "In our tests the cohesive energies of 22 transition metals missed by 0.4 eV per atom on average, and a compound carries its elements' errors in proportion.", "The states at the Fermi level are averaged over about 0.1 eV.", "Our list of phases has no other structure of this formula, so none was compared."], "structure": {"cell": {"a": 4.206, "c": 9.8}, "sites": [["La", "2a", 0, 0, 0], ["Ni", "2c", 0, 0.5, 0.25], ["Pd", "2d", 0, 0.5, 0.75], ["Si", "4e", 0, 0, 0.3731]], "relaxed_in": "r²SCAN", "before_relaxation": {"source": "a calculated one from the Alexandria database", "space_group": "I-4m2", "cell": {"a": 4.218, "c": 9.844}, "sites": [["La", "2a", 0, 0, 0], ["Ni", "2c", 0, 0.5, 0.25], ["Pd", "2d", 0, 0.5, 0.75], ["Si", "4e", 0, 0, 0.3748]]}}, "values": {"formation_energy_eV_per_atom": -0.839, "energy_above_hull_meV_per_atom": 32, "cohesive_energy_eV_per_atom": 5.24, "band_gap_eV": 0.0, "states_at_fermi_level_per_eV_per_atom": 0.61, "unenhanced_sommerfeld_coefficient_mJ_per_K2_per_mol_of_atoms": 1.43, "density_g_per_cm3": 6.9, "volume_Å3_per_atom": 17.34, "magnetic_order": "none", "dimensions_of_bonding": 3, "is_polar": false, "nearest_neighbours_Å": {"Ni–Si": 2.42, "Pd–Si": 2.42, "La–Si": 3.22}, "neighbours": {"La": "8 Si at 3.22 Å, 4 Ni at 3.23 Å and 4 Pd at 3.23 Å [2 more Si at 3.66 Å]", "Ni": "4 Si at 2.42 Å, 4 Pd at 2.97 Å and 4 La at 3.23 Å", "Pd": "4 Si at 2.42 Å, 4 Ni at 2.97 Å and 4 La at 3.23 Å", "Si": "2 Ni at 2.42 Å, 2 Pd at 2.42 Å, 1 Si at 2.49 Å and 4 La at 3.22 Å [1 more La at 3.66 Å]"}, "lowest_mixture_of_other_formulas": [{"formula": "LaPd2Si2", "space_group": "I4/mmm", "share_of_atoms": 0.4, "formation_energy_eV_per_atom": -0.958, "structure_is_from": "the Materials Project"}, {"formula": "LaNi5Si3", "space_group": "Cmcm", "share_of_atoms": 0.36, "formation_energy_eV_per_atom": -0.698, "structure_is_from": "Alexandria"}, {"formula": "La2PdSi3", "space_group": "P6/mmm", "share_of_atoms": 0.24, "formation_energy_eV_per_atom": -0.984, "structure_is_by_analogy": true}], "energy_above_that_mixture_meV_per_atom": 32}, "notes_on_the_results": {"notes": ["The formation energy is relative to double hcp La, ferromagnetic fcc Ni, fcc Pd (ferromagnetic in r²SCAN, unlike the real metal; the moments lower that metal by about 10 meV per Pd atom) and diamond Si.", "No lower state came from starting with parallel or opposed spins. The first, coarse run had moments, which died in the relaxation."]}, "run_times": {"relaxation_and_ground_state": ["The learned potential PET-OMat, first guess at the structure, which DFT may not use (5 atoms): 8 s on 4 vCPUs (AMD EPYC).", "r²SCAN single point, 11 runs: from 7 s (5 atoms, 400 k-points, light settings) to 31 s (10 atoms, 216 k-points, spin-polarised, light settings) on 4 vCPUs (AMD EPYC), summing to 2.3 min.", "r²SCAN single point (10 atoms, 256 k-points, spin-polarised, light settings): 16 s on 16 vCPUs (AMD EPYC).", "r²SCAN relaxation, 2 runs (5 atoms, 512 k-points, spin-polarised, 5 steps): 25 to 26 s each on 4 vCPUs (AMD EPYC).", "r²SCAN single point with band energies (5 atoms, 512 k-points, bands at 284 k-points): 23 s on 4 vCPUs (AMD EPYC).", "Together these used 19 vCPU-minutes."]}}